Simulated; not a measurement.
{"formula": "K2NaAlP2", "space_group": "Ibam", "property": "pair of antisites", "of": {"defect": "K and Na on each other's sites", "charge": 0}, "method": {"name": "r²SCAN+rVV10 supercell, relaxed in a fixed cell", "program": "dft", "known_error": "It wasn't checked against measurement; in our tests larger cells changed it by up to 0.52 eV, and may change it by more where the two atoms aren't neighbours or leave their sites."}, "notes": ["Two nearby atoms of unlike elements, from among Al, K and Na, were exchanged in a supercell of 60 atoms that repeats every 12.3 Å, and all atoms were relaxed in the fixed cell.", "Only the neutral defect was calculated, though in a crystal with a gap a charged one may cost less.", "The remaining notes are on the crystal's structure and ground state.", "The gap in r²SCAN+rVV10 is typically 20 to 30% too narrow, by our tests."], "values": {"energy_to_exchange_two_nearby_atoms_eV": 1.13}, "structure": {"cell": {"a": 6.558, "b": 14.485, "c": 6.253}, "sites": [["K", "8j", 0.2361, 0.1764, 0], ["Na", "4a", 0, 0, 0.25], ["Al", "4b", 0.5, 0, 0.25], ["P", "8j", 0.1989, 0.4079, 0]], "relaxed_in": "r²SCAN+rVV10", "starting_structure": "a calculated one from the Materials Project"}, "ground_state": {"method": "r²SCAN+rVV10", "program": "dft", "energy_above_hull_meV_per_atom": 0, "magnetic_order": "none"}, "notes_on_the_results": {"notes": ["The cheapest pair is K–Na (3.37 Å), whose exchange takes 1.13 eV.", "The mean distance to the atoms that were nearest to each site goes from 3.38 to 3.34 Å with Na on K's site (1 K, 1 Na, 2 Al and 4 P, which end at 2.92 to 3.58 Å) and from 2.94 to 3.03 Å with K on Na's site (2 Na and 4 P, which end at 2.96 to 3.16 Å). Those atoms are each site's nearest before the swap, and needn't be so afterwards.", "The crystal's gap in r²SCAN+rVV10 is 2.13 eV, and the swap leaves no level deep in it, and no free electrons or holes.", "A learned potential (PET-OMat) gave DFT its first guesses, and found no other low minimum by pushing the atoms around this pair, leaving aside any in which it goes back. Also relaxed: Al–Na (3.28 Å), 0.65 eV higher. A further pair was relaxed only with that potential, which puts Al–K (3.46 Å) higher, though it can misrank them."]}, "run_times": {"this_property": ["The learned potential PET-OMat, relaxations of a supercell with an antisite pair (60 atoms, 3 defect positions): 37 s on 16 vCPUs (AMD EPYC).", "r²SCAN+rVV10 relaxation in a fixed cell, 3 runs (60 atoms, 4 k-points, 4 steps): 10 to 22 s each on 16 vCPUs, summing to 44 s.", "r²SCAN+rVV10 single point, 5 runs (60 atoms): from 12 s (4 k-points, spin-polarised) to 59 s (16 k-points) on 16 vCPUs, summing to 3.1 min.", "r²SCAN+rVV10 single point, 2 runs (12 atoms): 18 s (20 k-points) and 33 s (80 k-points) on 4 vCPUs (Intel Xeon).", "Together these used 75 vCPU-minutes.", "Its runs, timed or not, include those on the perfect crystal."]}}